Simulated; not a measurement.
{"formula": "PaRu3", "space_group": "Pm-3m", "property": "orbital make-up of the electronic states", "method": {"name": "r²SCAN, with Löwdin's projections of the states", "program": "our DFT code", "known_error": "In our tests on 61 crystals, our DFT code and VASP agreed within 0.05 eV on a centre and 1 point on a share nine times in ten, but another choice of orbitals often changes a share by 10 to 60% of itself, and typically moves a centre by 0.1 eV, or by 0.3 for an early metal's d and 0.7 for a metal's p."}, "notes": ["Our DFT code projects the states on free atoms' orbitals, made orthogonal by Löwdin's method, and our own script averages over energy, so counts and shares are approximate.", "A shell's centre is the mean energy of the middle 80% of its filled states, over all its element's atoms, and its marks are the means around their 10% and 90% points. Its count includes its share of the bonds, so a formally empty shell has one too.", "Energies are from the Fermi level, and states are counted down to −12 eV, or −17 for Pa 6d. A shell may have gaps between its marks, so its centre is a mean and needn't be a level. Weight in a distant band can pull a mark far out, and the centre too.", "In reality the 5f states of Pa are much changed by spin–orbit coupling and by correlation, which are left out, so their figures are only a rough guide.", "Densities of states are of both spins, and are converged to about 5%, except beside narrow peaks and in dips. Those at the Fermi level are averaged over about 0.1 eV, so beside a steep edge they take in its tail.", "The rest of the states lies in shells that aren't named, such as most elements' outer s, or in no orbital, as between the atoms. Most metals' empty p shells aren't projected on, so their neighbours' counts and shares take in part of that weight.", "The d shell of Pa is wide enough to take in part of the neighbours' states, so its weight in the filled states and at the Fermi level can be too high.", "The remaining notes are on the crystal's structure and ground state.", "Few compounds of Pa have been made, so a missing competing phase is likelier than usual.", "DFT can miss strong correlation in the 5f bands of protactinium, so the real states at the Fermi level may be quite different."], "caution": "The crystal's structure or ground state is in some doubt; see the notes after the results.", "structure": {"cell": {"a": 4.015}, "sites": [["Pa", "1a", 0, 0, 0], ["Ru", "3c", 0, 0.5, 0.5]], "relaxed_in": "r²SCAN", "starting_structure": "a calculated one from the Alexandria database"}, "values": {"filled_shells": {"Pa 6d": {"electrons_per_atom": 3.1, "centre_eV": -3.04, "lower_mark_eV": -4.7, "upper_mark_eV": -0.9}, "Pa 5f": {"electrons_per_atom": 1.8, "centre_eV": -1.6, "lower_mark_eV": -3.7, "upper_mark_eV": -0.4}, "Ru 4d": {"electrons_per_atom": 7.1, "centre_eV": -2.29, "lower_mark_eV": -4.3, "upper_mark_eV": -0.6}}, "states_at_the_fermi_level_per_eV_per_atom": 1.01, "mean_states_per_eV_per_atom_in_ranges_from_the_fermi_level": {"−1.5 to 0 eV": 1.81, "−0.3 to 0 eV": 1.03, "0 to 0.3 eV": 0.95, "0 to 1.5 eV": 0.69}, "shares_at_the_fermi_level_percent": {"Ru 4d": 67, "Pa 6d": 11, "Pa 5f": 10, "the rest": 12}, "states_at_the_fermi_level_per_eV_per_atom_of_its_element": {"Pa 6d": 0.43, "Pa 5f": 0.42, "Ru 4d": 0.89}}, "ground_state": {"method": "r²SCAN", "program": "our DFT code", "energy_above_hull_meV_per_atom": 0, "magnetic_order": "none"}, "notes_on_the_results": {"notes": ["Within 1.5 eV of the Fermi level the density of states, per eV and atom and averaged over about 0.1 eV, is highest (3.50) at −1.35 eV. It stays above half of that from −1.63 to −0.98 eV, which reaches beyond those 1.5 eV. Within 1.5 eV of the Fermi level it is lowest (0.49) at +0.95 eV.", "The remaining notes are on the crystal's structure and ground state.", "Learned potentials relaxed some other structures of this formula and put them higher, and DFT didn't calculate them, so one may still be lower."]}, "run_times": {"this_property": ["Our DFT code, r²SCAN single point with density of states (4 atoms, 9×9×9 k-mesh, 16×16×16 k-mesh for the density of states): 17 s on 4 vCPUs (Intel Xeon)."]}}